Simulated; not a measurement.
{"formula": "Sc5Ru4Al", "space_group": "P4/mmm", "property": "electric field gradients and quadrupole couplings", "method": {"name": "r²SCAN", "program": "dft", "known_error": "In our tests on 74 crystals, 83 quadrupole couplings of various elements lay typically 10% from the measured ones, and within 25% four times in five, though small ones can be far off."}, "notes": ["The gradients are for atoms at rest. Vzz is the tensor's principal value of largest size. A coupling is the size of eQVzz/h, for the isotope's tabulated quadrupole moment Q (Stone, IAEA, INDC(NDS)-0833, 2021). A site's number counts its element's sites in the structure's order."], "values": {"sites": {"Sc1": {"Vzz_1e21_V_per_m2": 0.13, "asymmetry": 0.0, "isotope": "45Sc", "quadrupole_coupling_size_MHz": 0.711, "highest_NQR_line_MHz": 0.152}, "Sc2": {"Vzz_1e21_V_per_m2": 0.18, "asymmetry": 0.0, "isotope": "45Sc", "quadrupole_coupling_size_MHz": 0.932, "highest_NQR_line_MHz": 0.2}, "Sc3": {"Vzz_1e21_V_per_m2": 1.22, "asymmetry": 0.0, "isotope": "45Sc", "quadrupole_coupling_size_MHz": 6.47, "highest_NQR_line_MHz": 1.39}, "Ru1": {"Vzz_1e21_V_per_m2": -1.58, "asymmetry": 0.0, "isotope": "101Ru", "quadrupole_coupling_size_MHz": 17.6, "highest_NQR_line_MHz": 5.28}, "Ru2": {"Vzz_1e21_V_per_m2": 1.58, "asymmetry": 0.0, "isotope": "101Ru", "quadrupole_coupling_size_MHz": 17.6, "highest_NQR_line_MHz": 5.28}, "Al": {"Vzz_1e21_V_per_m2": -0.56, "asymmetry": 0.0, "Vzz_axis": "along c (towards a neighbouring Ru)", "isotope": "27Al", "quadrupole_coupling_size_MHz": 1.98, "highest_NQR_line_MHz": 0.595}}}, "structure": {"cell": {"a": 3.23, "c": 16.251}, "sites": [["Sc", "1a", 0, 0, 0], ["Sc", "2g", 0, 0, 0.1939], ["Sc", "2g", 0, 0, 0.3846], ["Ru", "2h", 0.5, 0.5, 0.0989], ["Ru", "2h", 0.5, 0.5, 0.297], ["Al", "1d", 0.5, 0.5, 0.5]], "relaxed_in": "r²SCAN", "starting_structure": "a calculated one from the Alexandria database"}, "ground_state": {"method": "r²SCAN", "program": "dft", "energy_above_hull_meV_per_atom": 21, "magnetic_order": "none"}, "notes_on_the_results": {"notes": ["By Löwdin's projections, Al's p orbital along the axis of Vzz holds 0.91 electrons, and the two across it 0.83 each on average. These counts move charge from anions to cations, so they compare only between sites with like neighbours, and to about 0.03 electron. In our tests an imbalance of under 0.2 electron followed the gradient poorly.", "At Sc1, Sc2, Sc3, Ru1 and Ru2, a coarser mesh of k-points may change the gradient by up to a quarter, or by 0.04 × 10²¹ V/m² where it is small."]}, "run_times": {"this_property": ["r²SCAN single point with electric field gradients, 2 runs (10 atoms): 8 s (1,176 k-points) and 13 s (2,352 k-points) on 16 vCPUs (AMD EPYC).", "r²SCAN single point (10 atoms, 484 k-points): 21 s on 4 vCPUs (AMD EPYC).", "Together these used 7.0 vCPU-minutes."]}}